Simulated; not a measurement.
{"formula": "Hf2FePtSb2", "space_group": "I-42d", "property": "infrared spectrum", "method": {"name": "r²SCAN, from the harmonic vibrations at Γ and the Born charges", "program": "dft", "known_error": "In our tests of r²SCAN on 200 measured infrared and Raman lines of 41 crystals, half of the frequencies were within 1.6% and nine in ten within 7%, soft ones worst, but no intensity was compared with a measurement."}, "notes": ["By symmetry, the optical modes are 2A1 + 4B1, seen in Raman spectra alone; 5B2 + 9E, seen in both Raman and infrared spectra; and 4A2, seen in neither.", "Only a few kinds of bond are examined in naming a mode's motion, so it may also stretch others.", "The lines are at their harmonic, transverse frequencies. Stability away from Γ wasn't calculated. Intensities are areas, averaged over directions and for a mole of the formula as it's written. A relative one has the largest as 100, and is null where symmetry forbids the line. Brackets give the direction of the field that is absorbed. Only the main shares of the kinetic energy are given.", "The values leave out spin–orbit coupling.", "The remaining notes are on the crystal's structure and ground state.", "The gap in r²SCAN is typically 20 to 30% too narrow, by our tests."], "values": {"infrared_active_lines": 14, "strongest_line_cm-1": 255, "its_intensity_km_per_mol": 1266, "total_intensity_km_per_mol": 3020, "highest_polar_longitudinal_frequency_cm-1": 293, "lines": [{"frequency_cm-1": 89, "symmetry": "A2", "relative_intensity": null, "raman_active": false, "kinetic_energy": "Hf 68%, Sb 32%"}, {"frequency_cm-1": 98, "symmetry": "A1", "relative_intensity": null, "raman_active": true, "kinetic_energy": "Hf 61%, Sb 39%"}, {"frequency_cm-1": 99, "symmetry": "B2 (∥ c)", "relative_intensity": 2, "raman_active": true, "kinetic_energy": "Hf 73%, Sb 24%"}, {"frequency_cm-1": 103, "symmetry": "A2", "relative_intensity": null, "raman_active": false, "kinetic_energy": "Hf 59%, Sb 41%"}, {"frequency_cm-1": 104, "symmetry": "E (⊥ c)", "relative_intensity": 0, "raman_active": true, "kinetic_energy": "Hf 65%, Sb 34%"}, {"frequency_cm-1": 104, "symmetry": "B1", "relative_intensity": null, "raman_active": true, "kinetic_energy": "Hf 70%, Sb 27%"}, {"frequency_cm-1": 113, "symmetry": "E (⊥ c)", "relative_intensity": 0, "raman_active": true, "kinetic_energy": "Pt 74%, Hf 21%"}, {"frequency_cm-1": 121, "symmetry": "B1", "relative_intensity": null, "raman_active": true, "kinetic_energy": "Pt 85%"}, {"frequency_cm-1": 126, "symmetry": "B2 (∥ c)", "relative_intensity": 1, "raman_active": true, "kinetic_energy": "Pt 58%, Sb 28%"}, {"frequency_cm-1": 131, "symmetry": "E (⊥ c)", "relative_intensity": 10, "raman_active": true, "kinetic_energy": "Hf 47%, Pt 35%, Sb 17%"}, {"frequency_cm-1": 146, "symmetry": "E (⊥ c)", "relative_intensity": 0, "raman_active": true, "kinetic_energy": "Sb 40%, Hf 31%, Pt 25%"}, {"frequency_cm-1": 164, "symmetry": "E (⊥ c)", "relative_intensity": 3, "raman_active": true, "kinetic_energy": "Hf 49%, Sb 34%, Pt 16%"}, {"frequency_cm-1": 167, "symmetry": "B2 (∥ c)", "relative_intensity": 1, "raman_active": true, "kinetic_energy": "Sb 49%, Hf 49%"}, {"frequency_cm-1": 173, "symmetry": "E (⊥ c)", "relative_intensity": 0, "raman_active": true, "kinetic_energy": "Sb 76%", "motion": "stretches Pt–Sb"}, {"frequency_cm-1": 192, "symmetry": "A2", "relative_intensity": null, "raman_active": false, "kinetic_energy": "Sb 66%, Hf 34%"}, {"frequency_cm-1": 192, "symmetry": "E (⊥ c)", "relative_intensity": 1, "raman_active": true, "kinetic_energy": "Sb 53%, Hf 33%", "motion": "stretches Pt–Sb"}, {"frequency_cm-1": 193, "symmetry": "B2 (∥ c)", "relative_intensity": 1, "raman_active": true, "kinetic_energy": "Sb 58%, Hf 27%, Pt 15%", "motion": "stretches Pt–Sb"}, {"frequency_cm-1": 197, "symmetry": "B1", "relative_intensity": null, "raman_active": true, "kinetic_energy": "Sb 59%, Hf 29%", "motion": "stretches Pt–Sb"}, {"frequency_cm-1": 206, "symmetry": "A2", "relative_intensity": null, "raman_active": false, "kinetic_energy": "Sb 61%, Hf 39%"}, {"frequency_cm-1": 206, "symmetry": "A1", "relative_intensity": null, "raman_active": true, "kinetic_energy": "Sb 61%, Hf 39%"}, {"frequency_cm-1": 231, "symmetry": "B2 (∥ c)", "relative_intensity": 73, "raman_active": true, "kinetic_energy": "Fe 85%", "motion": "stretches Fe–Sb"}, {"frequency_cm-1": 233, "symmetry": "E (⊥ c)", "relative_intensity": 45, "raman_active": true, "kinetic_energy": "Fe 91%", "motion": "stretches Fe–Sb"}, {"frequency_cm-1": 255, "symmetry": "E (⊥ c)", "relative_intensity": 100, "raman_active": true, "kinetic_energy": "Fe 91%", "motion": "stretches Fe–Sb"}, {"frequency_cm-1": 262, "symmetry": "B1", "relative_intensity": null, "raman_active": true, "kinetic_energy": "Fe 96%", "motion": "stretches Fe–Sb"}]}, "structure": {"cell": {"a": 6.223, "c": 12.306}, "sites": [["Hf", "8d", 0.2409, 0.25, 0.125], ["Fe", "4a", 0, 0, 0], ["Pt", "4b", 0, 0, 0.5], ["Sb", "8d", 0.7705, 0.25, 0.125]], "relaxed_in": "r²SCAN", "starting_structure": "a calculated one from the Open Quantum Materials Database"}, "ground_state": {"method": "r²SCAN", "program": "dft", "energy_above_hull_meV_per_atom": 0, "magnetic_order": "none"}, "notes_on_the_results": {"notes": ["The Born charges, as means over directions and each element's atoms, are 2.94 for Hf, −6.61 for Fe, −3.59 for Pt and 2.16 for Sb. A line's dipole needn't follow from the mean Born charges, since their principal values run from 2.21 to 3.70 for Hf."]}, "run_times": {"this_property": ["r²SCAN DFPT Γ-point phonons, permittivity and Born charges with their ground state (12 atoms, 5×5×5 k-mesh, further k-points of its own for the field's response): 1.9 min on 16 vCPUs (Intel Xeon)."]}}